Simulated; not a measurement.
{"material": "amorphous Ta₅₀Ti₄₀Bi₁₀ oxide", "nominal_atomic_percent": {"Bi": 3.12, "O": 68.75, "Ta": 15.62, "Ti": 12.5}, "how_its_cells_were_made": "The learned potential PET-MAD-S 1.6 cooled 6 melts of about 96 atoms (starting temperature 3700 to 4400 K) at 81 to 96 K/ps, with its pressure corrected to DFT's, to 45% of their starting temperature, and then to 300 K in a few ps. VASP, in r²SCAN+rVV10 without spin, then relaxed each glass's atoms and volume at 0 K. Springs kept the hot anions from pairing. So fast a quench leaves more disorder than a real glass has, and the composition may really crystallise or unmix.", "cells": 6, "density": {"method": "The volume that VASP's r²SCAN+rVV10 gave after the learned potential's quench.", "known_error": "It was 4% from the measured density (root mean square) in 45 oxide glasses and dense films.", "g_per_cm3": 6.6}, "thermal_conductivity": {"method": "Calculated by the harmonic theory of Allen and Feldman, in r²SCAN+rVV10 without spin, by our plane-wave PAW DFT code. That relaxed each cell's atoms again at its volume, to 0.003 eV/Å, and found its force constants by perturbation theory, at 500 eV and Γ. They were interpolated to 4×4×4 wavevectors, with the long-ranged forces of the Born charges. A mode's diffusivity sums its couplings to the others by the heat flux, and we gave that sum's delta function a Gaussian's standard deviation of 1.2 meV, which is four spacings of the lower half of the modes. The modes have Bose–Einstein statistics, and the structure is frozen at every temperature. Anharmonicity, the long free paths of sound waves, any electrons' heat and a film's interfaces are left out.", "known_error": "It usually reads low, and it failed its check on films. For about 55 bulk oxide glasses at room temperature, it gave a median 0.8 of the measured value, and 0.65 to 1.1 for eight in ten. About a quarter of those were measured as diffusivities, which we multiplied by our own heat capacities. For 19 oxide and nitride films the median was 0.8 too, but that range was 0.5 to 1.6, and it predicted the changes between one laboratory's films no better than assuming none. In–Zn and In–Ga–Zn oxides read 0.45 to 0.75, and no oxide of Hf or Zr could be checked. Other temperatures are nearly unchecked, and the cold values can be much lower still, as Si₃N₄'s was at 100 K.", "numerical_tests": "In tests on three to fourteen oxide cells each, other k-points, a higher cutoff or HSE06 moved the value at 300 K by under 2%. Twice the atoms moved Al₂O₃'s by 2%, and SiO₂'s by −1 ± 8%. VASP's force constants, with our own sum, agreed within 3% in two cells.", "cautions": ["Some of these results are doubtful; see the notes after them."], "at_300_k_w_per_m_k": 0.761, "its_standard_error_over_the_cells": 0.02, "by_cell_at_300_k_w_per_m_k": {"1": 0.77, "2": 0.738, "3": 0.82, "4": 0.743, "5": 0.704, "6": 0.789}, "thermal_diffusivity_at_300_k_mm2_per_s": 0.323, "by_temperature_w_per_m_k": {"100 K": 0.364, "150 K": 0.51, "200 K": 0.62, "250 K": 0.701, "300 K": 0.761, "400 K": 0.838, "500 K": 0.884, "600 K": 0.912}, "notes_on_the_results": {"cautions": ["In cells 1 and 2, some interpolated modes away from Γ are imaginary, and are left out."]}}, "minimum_thermal_conductivity": {"method": "Cahill and Pohl's formula, for comparison, with the speeds of sound from Voigt's averages of VASP's r²SCAN+rVV10 elastic constants. For those a learned potential proposed how the ions follow a strain.", "known_error": "For about 75 oxides and nitrides, the value at 300 K was a median 1.0 times the measured one, and 0.7 to 1.6 for eight in ten. Such cells' Young's moduli average about a fifth under the measured ones, so the speeds are probably a tenth low.", "longitudinal_and_transverse_speeds_km_per_s": [4.42, 2.36], "at_300_k_w_per_m_k": 0.84, "at_high_temperature_w_per_m_k": 0.92}, "thermodynamics": {"method": "Our harmonic sums over the same r²SCAN+rVV10 modes of our DFT code, at constant volume.", "known_error": "They weren't checked against measurements. They leave out anharmonicity, expansion, the glass transition and the configurational entropy.", "heat_capacity_j_per_g_k": {"100 K": 0.149, "150 K": 0.222, "200 K": 0.28, "250 K": 0.324, "300 K": 0.356, "400 K": 0.399, "500 K": 0.424, "600 K": 0.44}, "vibrational_entropy_at_300_k_j_per_k_and_mole_of_atoms": 19.8, "zero_point_energy_mev_per_atom": 71.2}, "vibrations": {"method": "Our sums over the same harmonic r²SCAN+rVV10 modes and Allen–Feldman diffusivities of our DFT code, with the cells pooled. A participation ratio is 1 where all atoms share a mode's energy equally.", "known_error": "They weren't checked against measurements. In four cells of various glasses, VASP's wavenumbers agreed within about 5 cm⁻¹ (root mean square). So small a cell describes the lowest band poorly, and overstates a localised mode's participation ratio.", "columns": ["per cent of the modes", "their mean diffusivity in mm²/s", "per cent of the conductivity at 300 K", "their mean participation ratio at Γ", "per cent of the infrared intensity at Γ, by the Born charges of every cell"], "by_wavenumber_per_cm": {"0 to 50": [2.4, 0.663, 6.6, 0.14, 0.1], "50 to 100": [7.9, 0.413, 13.4, 0.2, 0.7], "100 to 150": [8.2, 0.353, 11.7, 0.32, 1.8], "150 to 200": [8.4, 0.319, 10.5, 0.4, 2.9], "200 to 250": [8.6, 0.314, 10.3, 0.4, 6.4], "250 to 300": [8.2, 0.328, 9.7, 0.41, 7.6], "300 to 350": [7.6, 0.319, 8.3, 0.41, 8.3], "350 to 400": [6.9, 0.293, 6.5, 0.37, 7.1], "400 to 450": [6.4, 0.257, 4.9, 0.34, 7.9], "450 to 500": [5.9, 0.232, 3.8, 0.3, 7.1], "500 to 550": [5.1, 0.232, 3.0, 0.26, 10.0], "550 to 600": [4.4, 0.249, 2.5, 0.23, 9.1], "600 to 650": [4.4, 0.263, 2.4, 0.24, 10.4], "650 to 700": [4.2, 0.252, 2.0, 0.25, 7.7], "700 to 750": [2.3, 0.264, 1.0, 0.2, 4.3], "750 to 800": [2.0, 0.358, 1.0, 0.24, 2.6], "800 to 850": [2.0, 0.391, 1.0, 0.24, 2.5], "850 to 900": [2.2, 0.304, 0.8, 0.19, 1.6], "900 to 950": [2.0, 0.22, 0.4, 0.12, 1.4], "950 to 1000": [0.9, 0.081, 0.1, 0.07, 0.6], "1000 to 1050": [0.1, 0.013, 0.0, null, 0.0]}}, "dielectric_response": {"method": "Perturbation theory in r²SCAN+rVV10 by our DFT code, on a shifted 2×2×2 mesh, with the ions' part from the harmonic modes at Γ. One soft mode can dominate that part in a cell, so these are medians over every cell.", "known_error": "These weren't themselves checked against measurements. In 356 oxide cells both constants were a median 2% above those of a method in VASP, whose static constant erred by about 25% against measured oxides. That one was 1.6 to 1.8 times too high for five of nine films with much La or Zr, and only 0.4 to 0.6 of the four highest measured constants, those of Nb₂O₅, SrTa₂O₆, LaLuO₃ and a bismuth borate.", "electronic_dielectric_constant": 4.84, "static_dielectric_constant": 24.5, "mean_born_charges_e": {"Bi": 4.62, "O": -2.58, "Ta": 6.36, "Ti": 5.11}}, "run_times": ["r²SCAN+rVV10 relaxation, perturbation theory with a field and Allen–Feldman sums in our DFT code, 6 runs (96 atoms): 474 to 891 s each on 16 vCPUs (AMD EPYC, Intel Xeon)."]}